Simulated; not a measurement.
{"formula": "BaGa4Se7", "space_group": "Pc", "property": "surface energy and band edges", "of": {"face": "(0 0 1)", "terminations": ["half a plane of Ga, with BaSe2 at 0.54 Å beneath it as cut", "half a plane of Ga, with Se at 2.22 Å beneath it as cut"]}, "method": {"name": "r²SCAN+rVV10 on a slab", "program": "dft"}, "notes": ["The cut leaves half of one plane on each side, and a face that ends in a whole plane can have very different values.", "The slab's two sides differ, so its energy and stress are their means, and any pair of numbers is in the order of the terminations.", "The slab is bare and stoichiometric. A learned potential (PET-OMat) chose its cut.", "The remaining notes are on the crystal's structure and ground state.", "The gap in r²SCAN+rVV10 is typically 20 to 30% too narrow, by our tests."], "caution": "Some of these results are doubtful; see the notes after them.", "structure": {"cell": {"a": 7.648, "b": 6.523, "c": 14.711, "beta": 121.09}, "sites": [["Ba", "2a", 0, 0.1457, 0], ["Ga", "2a", 0.0737, 0.3431, 0.3194], ["Ga", "2a", 0.3287, 0.1359, 0.8219], ["Ga", "2a", 0.558, 0.3351, 0.3059], ["Ga", "2a", 0.5669, 0.4896, 0.0471], ["Se", "2a", 0.2387, 0.3928, 0.5048], ["Se", "2a", 0.2366, 0.481, 0.7373], ["Se", "2a", 0.4673, 0.0097, 0.2231], ["Se", "2a", 0.5622, 0.1339, 0.0082], ["Se", "2a", 0.7492, 0.4696, 0.7429], ["Se", "2a", 0.7826, 0.3514, 0.4929], ["Se", "2a", 0.9968, 0.0041, 0.7672]], "relaxed_in": "r²SCAN+rVV10", "starting_structure": "a measured one from the Crystallography Open Database", "slab": {"atoms": 96, "thickness_A": 25.2, "surface_cell": {"a": 6.52, "b": 15.3, "gamma": 90.0}}}, "values": {"mean_surface_energy_J_per_m2": null, "ionisation_energy_eV": null, "electron_affinity_eV": null}, "ground_state": {"method": "r²SCAN+rVV10", "program": "dft", "energy_above_hull_meV_per_atom": 2, "magnetic_order": "none"}, "notes_on_the_results": {"notes": ["As cut, the slab has an electric field inside, from a polar cut or from charge that passes between its sides, and it wasn't relaxed. Another termination of this face needn't have one. Such a field tilts a slab's levels, and makes its energy depend on its thickness. So its figures are unreliable, and none is given as a value.", "The cut breaks 4.0 Ba–Se (3.50 to 3.86 Å) and 4.0 Ga–Se (2.38 to 2.48 Å) bonds per nm², besides 2.0 Ba–Se (4.06 Å) contacts, for the two new faces together."], "on_the_method": {"known_error": "None applies, since it gives no value."}}, "run_times": {"this_property": ["The learned potential PET-OMat, first guess at the structure, which DFT may not use (24 atoms): 14 s on 4 vCPUs (AMD EPYC).", "The learned potential PET-OMat, screening and relaxations of candidate slabs, 7 runs: from 1.7 min (at most 128 atoms, 1 face) to 10 min (at most 128 atoms, 12 faces) on 16 vCPUs, summing to 29 min.", "r²SCAN+rVV10 single point, 37 runs: from 11 s (48 atoms, 2 k-points, cell with vacuum) to 13 min (120 atoms, 24 k-points, cell with vacuum) on 16 vCPUs (AMD EPYC), summing to 98 min.", "r²SCAN+rVV10 relaxation in a fixed cell, 7 runs (cell with vacuum): from 70 s (48 atoms, 6 k-points, 7 steps) to 5.7 min (72 atoms, 15 k-points, 6 steps) on 16 vCPUs (AMD EPYC), summing to 17 min.", "r²SCAN+rVV10 single point with band energies, 3 runs (72 atoms, bands at 17 k-points, cell with vacuum): from 3.5 min (6 k-points) to 7.3 min (32 k-points) on 16 vCPUs (AMD EPYC), summing to 15 min.", "r²SCAN+rVV10 single point with band energies (24 atoms, 18 k-points, bands at 1 k-point): 23 s on 4 vCPUs (AMD EPYC).", "HSE06 single point with band energies (24 atoms, 18 k-points, bands at 3 k-points): 47 s on 32 vCPUs (AMD EPYC).", "HSE06 single point, 3 runs (48 atoms, cell with vacuum): from 88 s (2 k-points) to 9.3 min (6 k-points) on 16 vCPUs (AMD EPYC), summing to 12 min.", "Together these used 46 vCPU-hours.", "These runs were for 10 cuts of its faces together."]}}